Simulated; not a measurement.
{"formula": "Gd3Sb5O12", "space_group": "I-43m", "property": "a calculation that gave no result", "of": {"calculation": "magnetocrystalline anisotropy", "settings": {"functional": "r2SCAN", "self-consistent": true}}, "method": {"name": "magnetocrystalline anisotropy, for the crystal as relaxed in r²SCAN", "program": "dft"}, "notes": ["The remaining notes are on the crystal's structure and ground state.", "The gap in r²SCAN is typically 20 to 30% too narrow, by our tests.", "r²SCAN can choose the wrong magnetic order, or give one to a crystal that really has none."], "caution": "The crystal's structure or ground state is in some doubt; see the notes after the results.", "structure": {"cell": {"a": 10.886}, "sites": [["Gd", "12d", 0.25, 0.5, 0], ["Sb", "8c", 0.244, 0.244, 0.244], ["Sb", "12e", 0.2817, 0, 0], ["O", "24g", 0.0991, 0.0991, 0.3947], ["O", "24g", 0.1389, 0.1389, 0.6628]], "relaxed_in": "r²SCAN", "starting_structure": "a measured one from the Crystallography Open Database"}, "ground_state": {"method": "r²SCAN", "program": "dft", "energy_above_hull_meV_per_atom": 0, "magnetic_order": "ferrimagnetic", "kind_of_order_is_decided_in_this_method": false}, "notes_on_the_results": {"notes": ["The anisotropy is not settled, since the spins' response to spin–orbit coupling comes out unstable. An unstable response may be the method's fault, or the calculated collinear order may be no minimum.", "The remaining notes are on the crystal's structure and ground state.", "The magnetic order is undecided, since the lowest states are too close to rank with confidence."]}, "run_times": {"this_calculation": ["r²SCAN single point with force-theorem magnetic anisotropy, stopped by an error, 3 runs (40 atoms, 3×3×3 k-mesh, spin-polarised): 3.7 to 6.4 min each on 16 vCPUs (AMD EPYC), summing to 14 min."]}}